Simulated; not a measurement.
{"formula": "MnTa3Se8", "space_group": "Imm2", "property": "relaxed structure and formation energy", "method": {"name": "r²SCAN+rVV10", "program": "dft", "known_error": "On layered crystals in our tests, it missed measured formation enthalpies by 0.08 eV per atom and volumes by 1.9% on average. Its competing phases and elements may have used any of our builds. Put on one zero, their energies agreed within 0.13 meV per atom in nine of ten, but about one magnetic run in fifty ended in another state."}, "notes": ["A learned potential took the relaxation's first steps, and DFT finished it. No distortion of lower symmetry was looked for, except any that an order of spins or orbitals brings, so the crystal may be unstable against one.", "The values with spin–orbit coupling rest on a further run, with no atom moved and the spins started along c. All the others leave it out.", "The hull is built from a list of measured and predicted phases of these elements, in the same method. Most of those were relaxed by a learned potential and then loosely by DFT, which in a few left the potential's cell as it was.", "In our tests the cohesive energies of 22 transition metals missed by 0.4 eV per atom on average, and a compound carries its elements' errors in proportion.", "The states at the Fermi level are averaged over about 0.1 eV.", "A label such as Ta1 counts that element's sites, in the structure's order.", "The formation energy is relative to antiferromagnetic δ-Mn (lower in r²SCAN+rVV10 than its usual form), bcc Ta and trigonal Se.", "Our list of phases has no other structure of this formula, so none was compared.", "Without a U, r²SCAN+rVV10 can turn an insulating sulfide or selenide with moments into a metal, as r²SCAN did GaV₄S₈ in our tests, though most such metals had no gap in HSE06 either.", "r²SCAN+rVV10 can give a metal moments that are too large, or that the real one lacks, and can choose the wrong order."], "caution": "Some of these results are doubtful; see the notes after them.", "values": {"formation_energy_eV_per_atom": -0.831, "energy_above_hull_meV_per_atom": 47, "cohesive_energy_eV_per_atom": 5.01, "band_gap_eV": 0.0, "states_at_fermi_level_per_eV_per_atom": 0.36, "unenhanced_sommerfeld_coefficient_mJ_per_K2_per_mol_of_atoms": 0.85, "density_g_per_cm3": 7.82, "volume_Å3_per_atom": 21.76, "magnetic_order": "ferrimagnetic", "kind_of_order_is_decided_in_this_method": true, "net_moment_μB_per_formula_unit": 1.29, "formation_energy_with_spin_orbit_eV_per_atom": -0.83, "band_gap_with_spin_orbit_eV": 0.0, "states_at_fermi_level_with_spin_orbit_per_eV_per_atom": 0.37, "dimensions_of_bonding": 2, "is_polar": true, "nearest_neighbours_Å": {"Mn–Se": 2.49, "Ta–Se": 2.55}, "neighbours": {"Mn": "6 Se (4 at 2.49 and 2 at 2.56 Å) and 2 Ta at 3.34 Å [MnSe₆ trigonal prism]", "Ta1": "6 Se (2 at 2.55 and 4 at 2.59 Å), 2 Mn at 3.34 Å and 2 Ta at 3.45 Å [TaSe₆ trigonal prism]", "Ta2": "6 Se (1 at 2.58, 2 at 2.59 and 3 at 2.60 Å) and 6 Ta (4 at 3.43 and 2 at 3.45 Å) [TaSe₆ trigonal prism]", "Se1": "1 Mn at 2.56 Å and 2 Ta at 2.59 Å", "Se2 and Se3": "3 Ta at 2.58 to 2.60 Å", "Se4": "2 Mn at 2.49 Å and 1 Ta at 2.55 Å"}, "shortest_distances_of_other_pairs_Å": {"Mn–Mn": 3.45}, "lowest_mixture_of_other_formulas": [{"formula": "TaSe2", "space_group": "P6_3/mmc", "share_of_atoms": 0.5, "formation_energy_eV_per_atom": -0.938, "structure_is_from": "the Materials Project"}, {"formula": "TaSe3", "space_group": "P2_1/m", "share_of_atoms": 0.333, "formation_energy_eV_per_atom": -0.762, "structure_is_from": "the Materials Project"}, {"formula": "MnSe", "space_group": "P6_3/mmc", "share_of_atoms": 0.167, "formation_energy_eV_per_atom": -0.93, "structure_is_from": "the Materials Project"}], "energy_above_that_mixture_meV_per_atom": 47}, "structure": {"cell": {"a": 3.446, "b": 25.531, "c": 5.936}, "sites": [["Mn", "2a", 0, 0, 0], ["Ta", "2b", 0, 0.5, 0.0188], ["Ta", "4d", 0, 0.2502, 0.0154], ["Se", "4d", 0, 0.0628, 0.3367], ["Se", "4d", 0, 0.1843, 0.6818], ["Se", "4d", 0, 0.315, 0.6812], ["Se", "4d", 0, 0.438, 0.3556]], "relaxed_in": "r²SCAN+rVV10", "before_relaxation": {"source": "a calculated one, made by putting other elements into a structure from the Materials Project or the Crystallography Open Database and relaxing it with the learned potential PET-OMat", "space_group": "Imm2", "cell": {"a": 3.461, "b": 28.584, "c": 5.89}, "sites": [["Mn", "2a", 0, 0, 0], ["Ta", "2b", 0, 0.5, 0.0058], ["Ta", "4d", 0, 0.2501, 0.0338], ["Se", "4d", 0, 0.0573, 0.328], ["Se", "4d", 0, 0.1908, 0.6994], ["Se", "4d", 0, 0.3091, 0.6989], ["Se", "4d", 0, 0.4452, 0.3537]]}}, "notes_on_the_results": {"notes": ["Through its 6 Se, Mn shares edges with 2 Mn and 4 Ta. Through its 6 Se, Ta1 shares edges with 4 Mn and 2 Ta. Through its 6 Se, Ta2 shares edges with 6 Ta.", "The strongest bonds, judged by their lengths, form layers, and the shortest contact between those is Se–Se at 3.68 Å.", "In its magnetic order, a distortion shifts atoms by up to 0.01 Å, which is averaged out in the structure that is given."]}, "run_times": {"relaxation_and_ground_state": ["r²SCAN+rVV10 single point (12 atoms, 48 k-points, spin-polarised): 29 s on 4 vCPUs (Intel Xeon).", "r²SCAN+rVV10 single point, 16 runs (spin-polarised, light settings): from 22 s (12 atoms, 120 k-points) to 5.0 min (48 atoms, 60 k-points) on 16 vCPUs (Intel Xeon), summing to 22 min.", "r²SCAN+rVV10 relaxation, 7 runs (spin-polarised): from 92 s (12 atoms, 392 k-points, 5 steps) to 11 min (24 atoms, 100 k-points, 7 steps) on 16 vCPUs (Intel Xeon), summing to 43 min.", "r²SCAN+rVV10 single point, 2 runs (24 atoms, 60 k-points, spin-polarised, light settings): 64 to 93 s each on 16 vCPUs (Intel Xeon).", "r²SCAN+rVV10 single point with band energies (24 atoms, 196 k-points, bands at 156 k-points, spin-polarised): 7.0 min on 16 vCPUs (Intel Xeon).", "r²SCAN+rVV10 single point with density of states (24 atoms, 60 k-points, 480-point k-mesh for the density of states, spin-polarised): 4.7 min on 16 vCPUs (Intel Xeon).", "r²SCAN+rVV10+SOC single point with density of states (24 atoms, 60 k-points, 480-point k-mesh for the density of states): 13 min on 16 vCPUs (Intel Xeon).", "Together these used 25 vCPU-hours."]}}